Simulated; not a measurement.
{"material": "ZnO with Ca on 8.33% of the cation sites, as a (0001) film at -1% biaxial strain", "series": ["ZnO with 4 X on cation sites, in a cell of 48 formula units, as a film at -1% strain: the element X changes", "ZnO with 4 Ca on cation sites, in a cell of 48 formula units, as a film: the strain changes", "ZnO with n Ca on cation sites, in a cell of 48 formula units, as a film at -1% strain: the number n changes"], "method": "Plane-wave PAW DFT in our DFT code, with static nuclei, in a neutral periodic cell of 48 formula units, Zn44Ca4O48. Structures were searched with the learned potential PET-MAD, which also proposed the steps, and relaxed on r²SCAN+rVV10's forces at the k-point (¼, ¼, ¼). Values in r²SCAN, PBEsol and LDA are each relaxed again in that functional, on its own lattice, and HSE06's are single points on the r²SCAN+rVV10 structures. Energies, gaps and charges are taken on four k-points that include Γ, after a search for lower electronic states, which also tries spin in the main method, and in the others if the gap is narrow. A gap is between the last filled and the first empty level there, a defect's included. The smooth cutoff is centred at 570 eV, or 510 eV in HSE06. The film is a bulk cell with no surfaces, whose plane is held at this strain from the same composition's stress-free wurtzite phase (positive is tensile). Its height is free. The cations are in one fixed quasi-random arrangement. Coordinations are Hoppe's effective ones, with their weighted bond lengths. The dopants' and vacancies' sites aren't searched again in the reversed state, so it can differ in energy. Uniform reversal is a climbing elastic band on which the columns of atoms along c are held in step. The atoms are otherwise free. A barrier is its top over the starting state. That top wasn't tested for a second unstable direction, so a lower way may lie beside it. The polarisation is half the charge that a reversal moves along c, by Berry phases. Those phases, and the images' and the reversed state's energies, are at (¼, ¼, ¼). The steepest slope is the field along c at which the band's own path would run downhill throughout. Nothing is relaxed in a field, so it only estimates the intrinsic coercive field. Real films switch by nuclei and moving walls, at lower fields. The free path holds no atoms, and its barrier depends on the cell's size. It was searched with PET-MAD, on which its way between the saddles rests. The other methods have only the saddle that is highest in the main one.", "known_errors": ["The checks against measurements give mean differences, for r²SCAN+rVV10 unless another method is named. Our marks were set beforehand. A value's is in brackets, and changes between compositions or stresses have to be within 50% of their size, with 80% going the right way.", "The polarisation, against the remanent one of AlScN, AlBN, AlYN, AlGdN, GaScN and ZnMgO films: 7% off on 15 values (mark 10%); the changes are 37% off; 6 of 6 go the right way. This met our marks.", "The steepest slope of a uniform reversal's energy against its polarisation, in stress-free cells, against alloy films' coercive fields: 4.0 times as large on 9 values (mark 50%). This missed our marks. In clamped AlScN it's 6 times. Films switch by nuclei and moving walls.", "That slope's relative changes, against those of coercive fields: the changes are 39% off; 12 of 14 go the right way. This met our marks.", "Barriers have no measured values. Other dopants weren't checked, nor the effects of vacancies.", "VASP's r²SCAN+rVV10 differs by 1% on 6 barriers (of 228 meV per formula unit on average).", "In undoped crystals, on 24 barriers (of 409 meV per formula unit on average), the differences from the RPA are 3% for r²SCAN+rVV10, 4% for r²SCAN, 8% for PBEsol, 4% for LDA and 2% for HSE06.", "The free path is searched twice, the second time harder, and the lower sound one is kept. ", "Our DFT code warns that the Berry phases' mesh is coarse, but 2×2×4 k-points changed 7 polarisations by 0.2% at most.", "Another quasi-random arrangement of the dopants changed 12 uniform barriers by 4% on average, and 19 meV per formula unit at most."], "starting_state": {"r²SCAN+rVV10": {"a_A": 3.238, "c_A": 5.27, "c_over_a": 1.627, "mean_u": 0.3774, "least_and_most_buckling_of_a_column_A": [0.52, 0.69], "volume_per_cation_site_A3": 23.93, "by_element": {"Zn": {"coordination": 4.0, "bond_A": 1.965, "bader_charge_e": 1.28}, "Ca": {"coordination": 4.0, "bond_A": 2.19, "bader_charge_e": 1.53}, "O": {"coordination": 3.9, "bond_A": 1.973, "bader_charge_e": -1.3}}, "mean_stress_in_the_plane_GPa": -1.9}, "gap_eV": {"r²SCAN+rVV10": 1.44, "HSE06": 2.77}}, "uniform_reversal": {"by the layered hexagonal structure": {"motion": "Each buckled layer flattens, and buckles the other way.", "barrier_meV_per_formula_unit": {"r²SCAN+rVV10": 272.2, "r²SCAN": 265.8, "PBEsol": 261.5, "LDA": 285.7, "HSE06": 299.2}, "polarisation_uC_per_cm2": {"r²SCAN+rVV10": 85.5, "r²SCAN": 84.8, "PBEsol": 85.9, "LDA": 88.4}, "steepest_slope_as_a_field_there_and_back_MV_per_cm": {"r²SCAN+rVV10": [31.8, 31.7], "r²SCAN": [31.7, 31.6], "PBEsol": [31.4, 31.5], "LDA": [34.3, 34.1]}, "reversed_state's_energy_meV_per_formula_unit": {"r²SCAN+rVV10": 0.1, "r²SCAN": 0.1, "PBEsol": 0.1, "LDA": 0.1}, "r²SCAN+rVV10": {"anions'_mean_travel_against_the_cations_A": 1.292, "effective_charge_of_an_anion_over_that_travel_e": -1.98, "images": {"charge_switched_uC_per_cm2": [0.0, 3.1, 11.8, 27.7, 46.3, 65.7, 85.5, 105.3, 124.7, 143.2, 159.0, 167.7, 171.0], "energy_meV_per_formula_unit": [0.0, 4.8, 28.5, 90.9, 177.6, 246.8, 272.5, 246.9, 177.9, 91.8, 29.5, 5.2, 0.1], "largest_force_left_eV_per_A": 0.04}}, "top": {"r²SCAN+rVV10": {"a_A": 3.238, "c_A": 4.994, "c_over_a": 1.542, "mean_u": 0.5, "least_and_most_buckling_of_a_column_A": [-0.01, 0.01], "volume_per_cation_site_A3": 22.68, "by_element": {"Zn": {"coordination": 3.2, "bond_A": 1.87, "bader_charge_e": 1.29}, "Ca": {"coordination": 4.5, "bond_A": 2.165, "bader_charge_e": 1.52}, "O": {"coordination": 3.1, "bond_A": 1.876, "bader_charge_e": -1.31}}, "mean_stress_in_the_plane_GPa": -20.9}, "gap_eV": {"r²SCAN+rVV10": 1.65, "HSE06": 3.05}}}}, "lowest_free_path_found": {"search": "PET-MAD relaxed 10 paths, towards 1 reversed state. The one that was kept, by its r²SCAN+rVV10 top, began as the route by the layered hexagonal structure, taken by single columns. It has 20 high summits in PET-MAD, of which r²SCAN+rVV10 refined 2.", "barrier_meV_per_formula_unit": {"r²SCAN+rVV10": 62.3, "r²SCAN": 56.1, "PBEsol": 53.9, "LDA": 61.8, "HSE06": 50.7}, "r²SCAN+rVV10": {"barrier_eV_per_cell": 2.99, "barrier_over_the_lowest_uniform_one": 0.23, "columns_at_the_top": {"under a fifth of the way": 10, "on their way": 1, "over four fifths of the way": 13}}, "top": {"r²SCAN+rVV10": {"a_A": 3.238, "c_A": 5.383, "c_over_a": 1.662, "mean_u": 0.5162, "least_and_most_buckling_of_a_column_A": [-0.74, 0.74], "volume_per_cation_site_A3": 24.44, "by_element": {"Zn": {"coordination": 3.9, "bond_A": 1.958, "bader_charge_e": 1.28}, "Ca": {"coordination": 4.0, "bond_A": 2.198, "bader_charge_e": 1.54}, "O": {"coordination": 3.8, "bond_A": 1.967, "bader_charge_e": -1.3}}, "mean_stress_in_the_plane_GPa": -2.8}, "gap_eV": {"r²SCAN+rVV10": 1.41, "HSE06": 2.75}}}, "changes": {"from": "ZnO with Ca on 8.33% of the cation sites, as a (0001) film at 0% biaxial strain", "the barrier to uniform reversal by the layered hexagonal structure, in meV per formula unit": {"r²SCAN+rVV10": 53.0, "r²SCAN": 48.2, "PBEsol": 44.3, "LDA": 50.8, "HSE06": 47.0, "methods_agree_on_the_sign": "yes"}, "the barrier on the lowest free path found, in meV per formula unit": {"r²SCAN+rVV10": 3.2, "r²SCAN": 2.4, "PBEsol": 1.7, "LDA": 2.3, "HSE06": 0.1, "methods_agree_on_the_sign": "too close to tell"}, "the polarisation that reverses by the layered hexagonal structure, in μC/cm²": {"r²SCAN+rVV10": 4.8, "r²SCAN": 4.5, "PBEsol": 4.5, "LDA": 4.7, "methods_agree_on_the_sign": "yes"}}, "r²SCAN+rVV10_structure_at_the_top_by_the_layered_hexagonal_structure": {"cell_A": [[9.715, 0.0, 0.0], [0.0, 11.218, 0.0], [0.0, 0.0, 9.987]], "fractional_positions": {"Zn": "0.0015 0.0034 0.9712; 0.1679 0.2540 0.9723; 0.0056 0.1711 0.2161; 0.1642 0.4215 0.2151; 0.9934 0.0079 0.4649; 0.1645 0.2513 0.4651; 0.0010 0.1720 0.7262; 0.1654 0.4159 0.7137; 0.9987 0.4971 0.9651; 0.1647 0.7476 0.9681; 0.0027 0.6628 0.2177; 0.1601 0.9105 0.2137; 0.9900 0.4964 0.4725; 0.1573 0.7454 0.4664; 0.9981 0.6613 0.7243; 0.1561 0.9124 0.7164; 0.3291 0.9954 0.9696; 0.4987 0.2440 0.9721; 0.3286 0.1629 0.2121; 0.4928 0.4072 0.2202; 0.5035 0.2449 0.4693; 0.3263 0.1566 0.7288; 0.3337 0.5011 0.9647; 0.5033 0.7541 0.9673; 0.3360 0.6685 0.2047; 0.4993 0.9255 0.2199; 0.5130 0.7528 0.4717; 0.3333 0.6759 0.7280; 0.5007 0.9192 0.7240; 0.6684 0.9992 0.9660; 0.8335 0.2480 0.9740; 0.6682 0.1670 0.2148; 0.8325 0.4105 0.2132; 0.6735 0.0061 0.4776; 0.8348 0.2496 0.4661; 0.6738 0.1608 0.7233; 0.8328 0.4140 0.7267; 0.6649 0.4998 0.9691; 0.8374 0.7526 0.9706; 0.8370 0.9252 0.2237; 0.6685 0.5008 0.4730; 0.8407 0.7539 0.4731; 0.6728 0.6757 0.7225; 0.8397 0.9175 0.7200", "Ca": "0.3269 0.9918 0.4693; 0.5014 0.4099 0.7218; 0.3298 0.5107 0.4647; 0.6733 0.6666 0.2187", "O": "0.0017 0.0077 0.2019; 0.1688 0.2534 0.2053; 0.0017 0.1689 0.4887; 0.1474 0.4122 0.4409; 0.0017 0.0050 0.7343; 0.1707 0.2529 0.7319; 0.0005 0.1708 0.9535; 0.1694 0.4206 0.9888; 0.9928 0.5000 0.2042; 0.1667 0.7435 0.1999; 0.9997 0.6585 0.4884; 0.1365 0.9059 0.4424; 0.0004 0.4945 0.7334; 0.1622 0.7500 0.7346; 0.9967 0.6644 0.9536; 0.1650 0.9145 0.9878; 0.3282 0.9979 0.2335; 0.4960 0.2433 0.2051; 0.3321 0.1798 0.4700; 0.5128 0.4092 0.4862; 0.3245 0.9909 0.7057; 0.5001 0.2224 0.7353; 0.3294 0.1616 0.9709; 0.4962 0.4132 0.9545; 0.3365 0.5029 0.2314; 0.4894 0.7632 0.2016; 0.3365 0.6985 0.4700; 0.5212 0.9140 0.4939; 0.3179 0.5118 0.6998; 0.5041 0.7500 0.7369; 0.3362 0.6664 0.9638; 0.4979 0.9213 0.9499; 0.6675 0.9990 0.2085; 0.8379 0.2459 0.2359; 0.6685 0.1672 0.4498; 0.8280 0.4146 0.4717; 0.6723 0.9966 0.7354; 0.8310 0.2499 0.7044; 0.6694 0.1661 0.9883; 0.8318 0.4128 0.9681; 0.6609 0.4796 0.2012; 0.8576 0.7633 0.2465; 0.6726 0.6645 0.4561; 0.8338 0.9203 0.4766; 0.6820 0.5130 0.7400; 0.8385 0.7531 0.6969; 0.6716 0.6690 0.9845; 0.8358 0.9162 0.9672"}}, "run_times": ["one route's r²SCAN+rVV10 relaxations and elastic bands in our DFT code, with starts and steps from PET-MAD (96 atoms): 831 s on 8 vCPUs (AMD EPYC 9755).", "a search for paths with PET-MAD, and its r²SCAN+rVV10 saddles in our DFT code, 2 runs (96 atoms): 1,612 to 5,256 s each on 16 vCPUs (AMD EPYC 9755, Intel Xeon 6975P-C).", "r²SCAN+rVV10 single points in our DFT code, with a search for lower electronic states and Bader charges (96 atoms): 454 s on 8 vCPUs (AMD EPYC 9755).", "the phases, bands and saddle relaxed again in r²SCAN, in our DFT code, with steps from PET-MAD (96 atoms): 644 s on 8 vCPUs (AMD EPYC 9755).", "r²SCAN single points in our DFT code, with a search for lower electronic states (96 atoms): 127 s on 8 vCPUs (AMD EPYC 9755).", "the phases, bands and saddle relaxed again in PBEsol, in our DFT code, with steps from PET-MAD (96 atoms): 584 s on 8 vCPUs (AMD EPYC 9755).", "PBEsol single points in our DFT code, with a search for lower electronic states (96 atoms): 89 s on 8 vCPUs (AMD EPYC 9755).", "the phases, bands and saddle relaxed again in LDA, in our DFT code, with steps from PET-MAD (96 atoms): 573 s on 8 vCPUs (AMD EPYC 9755).", "LDA single points in our DFT code, with a search for lower electronic states (96 atoms): 69 s on 8 vCPUs (AMD EPYC 9755).", "HSE06 single points in our DFT code, with a search for lower electronic states (96 atoms): 29 s on one H100.", "r²SCAN+rVV10 single points in our DFT code, with a search for lower electronic states and Berry phases (96 atoms): 236 s on 8 vCPUs (AMD EPYC 9755).", "r²SCAN single points in our DFT code, with a search for lower electronic states and Berry phases (96 atoms): 219 s on 8 vCPUs (AMD EPYC 9755).", "PBEsol single points in our DFT code, with a search for lower electronic states and Berry phases (96 atoms): 166 s on 8 vCPUs (AMD EPYC 9755).", "LDA single points in our DFT code, with a search for lower electronic states and Berry phases (96 atoms): 139 s on 8 vCPUs (AMD EPYC 9755)."]}